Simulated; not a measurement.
{"formula": "SrNiO3", "space_group": "Pm-3m", "property": "band gap", "method": {"name": "HSE06, without phonons or spin–orbit coupling", "program": "dft", "known_error": "In our tests HSE06 and r²SCAN disagreed on which magnets are half-metals, as on Co₂MnSi and Co₂FeSi, and we have no test of one spin's gap against measurement."}, "notes": ["HSE06 exaggerates a metal's splitting of the spins, and can make a half-metal of one that really has no such gap, or no moments.", "The calculation keeps the crystal's symmetry, so it could miss a gap that needs orbitals or charges to order, or atoms to pair.", "The remaining notes are on the crystal's structure and ground state.", "r²SCAN+U can choose the wrong magnetic order, or give one to a crystal that really has none."], "caution": "The crystal's structure or ground state is in some doubt; see the notes after the results.", "values": {"band_gap_eV": 0.0, "gap_of_one_spin_eV": 2.81, "sizes_of_the_largest_moments_within_atomic_spheres_μB": {"Ni": 1.05, "O": 0.37}}, "structure": {"cell": {"a": 3.833}, "sites": [["Sr", "1a", 0, 0, 0], ["Ni", "1b", 0.5, 0.5, 0.5], ["O", "3c", 0, 0.5, 0.5]], "relaxed_in": "r²SCAN+U (U = 2.4 eV on Ni)", "starting_structure": "a calculated one from the Materials Project"}, "ground_state": {"method": "r²SCAN+U", "program": "dft", "energy_above_hull_meV_per_atom": 147, "band_gap_eV": 0.0, "magnetic_order": "ferrimagnetic"}, "notes_on_the_results": {"notes": ["It is a half-metal in HSE06: the spin of the negative moments has a gap of 2.81 eV, with the Fermi level about 0.6 eV above the gap's lower edge.", "In r²SCAN+U it is a half-metal too.", "The remaining notes are on the crystal's structure and ground state.", "The crystal's relaxation began in space group Pnma with 20 atoms in the primitive cell, and ended within 0.03 Å of the higher symmetry of space group Pm-3m.", "The crystal lies 147 meV per atom above another structure of this formula, one from our own calculations in space group Pnma.", "The crystal comes out as a metal with its U, which suits insulators: a U favours moments, and an order of charges or orbitals that would open a gap can be missed."]}, "run_times": {"this_property": ["HSE06 single point with band energies, 2 runs (5 atoms, 250 k-points, bands at 7 k-points, spin-polarised): 13 to 16 s each on 16 vCPUs.", "PBEsol+U single point, 6 runs (5 atoms, 54 k-points, spin-polarised): 4 to 5 s each on 4 vCPUs (Intel Xeon), summing to 28 s.", "PBEsol+U search for the lowest filling of the orbitals (5 atoms, 54 k-points, spin-polarised, light settings): 7 s on 4 vCPUs (Intel Xeon).", "Together these used 10 vCPU-minutes."]}}